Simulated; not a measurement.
{"formula": "ThBrCl3", "space_group": "Cmcm", "property": "spin–orbit splittings at the band edges", "method": {"name": "r²SCAN with spin–orbit coupling", "program": "dft", "known_error": "In our tests on 11 semiconductors with no atom heavier than tellurium, r²SCAN's split-off energies were typically 5% under the measured ones (in Carrier and Wei, arXiv:cond-mat/0403409), while its gaps are usually too narrow, and its spin splittings have had only one test against measurement (Sakano et al., arXiv:1205.3005)."}, "notes": ["The bands, and so the gap, were made self-consistent with spin–orbit coupling, with no atom moved.", "The crystal has an inversion, which with time reversal keeps every level twofold, so no band's spins are split.", "Coordinates of k are in the reciprocal axes of the conventional cell.", "The remaining notes are on the crystal's structure and ground state.", "The gap of a halide in r²SCAN+rVV10 is typically 25 to 35% too narrow, by our tests."], "caution": "The crystal's structure or ground state is in some doubt; see the notes after the results.", "structure": {"cell": {"a": 5.527, "b": 13.83, "c": 8.603}, "sites": [["Th", "4c", 0, 0.06, 0.25], ["Br", "4c", 0, 0.2575, 0.25], ["Cl", "4c", 0, 0.546, 0.25], ["Cl", "8f", 0, 0.1081, 0.5641]], "relaxed_in": "r²SCAN+rVV10", "starting_structure": "a calculated one from the Alexandria database"}, "values": {"r²SCAN_gap_without_the_coupling_eV": 3.54, "r²SCAN_gap_with_the_coupling_eV": 3.48, "valence_top_at": "near k = (0.5, 0.5, 0.33)", "conduction_bottom_at": "near k = (0, 1, 0.25)", "valence_spin_splitting_meV": 0, "valence_spin_splitting_coefficient_α_eV_Å": 0, "conduction_spin_splitting_meV": 0, "conduction_spin_splitting_coefficient_α_eV_Å": 0}, "ground_state": {"method": "r²SCAN+rVV10", "program": "dft", "energy_above_hull_meV_per_atom": 116, "magnetic_order": "none"}, "notes_on_the_results": {"notes": ["Without the coupling, neither edge is a threefold level that lies clear of the other bands, so no split-off energy is given.", "The remaining notes are on the crystal's structure and ground state.", "The crystal's relaxation moved far from the starting structure."]}, "run_times": {"this_property": ["r²SCAN single point, 2 runs (10 atoms): 9 s (45 k-points) and 15 s (120 k-points) on 4 vCPUs (Intel Xeon).", "r²SCAN single point with band energies (10 atoms, 45 k-points, bands at 64 k-points): 7 s on 16 vCPUs (Intel Xeon).", "r²SCAN single point with band energies, 3 runs (10 atoms, 45 k-points): from 12 s (bands at 26 k-points) to 18 s (bands at 37 k-points) on 4 vCPUs (Intel Xeon), summing to 43 s.", "r²SCAN+SOC single point with band energies (10 atoms, 45 k-points, with a search for the band edges over many further k-points): 13 s on 16 vCPUs (Intel Xeon).", "Together these used 9.8 vCPU-minutes."]}}